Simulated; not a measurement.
{"formula": "Ag3Te2S", "space_group": "Cmcm", "property": "Bader charges", "method": {"name": "r²SCAN+rVV10, with Bader's analysis of the density", "program": "our DFT code", "known_error": "In our tests on over 100 crystals, our DFT code's and VASP's mean charges of an element differed by 0.01 e in the median, and by about 0.3 e at most, in perchlorates, where our DFT code's match a calculation with all the electrons."}, "notes": ["Sites are numbered by element in the order of the structure's list, and are given only where an element's atoms differ by 0.05 e or more.", "A Bader charge is not an oxidation state: in a salt it's usually smaller, and in an alloy it also counts how the atoms share the space.", "Our own script averages the atoms' charges, and gives any maximum of the density on a bond between two like atoms of a non-metal or metalloid to those atoms.", "Electrons between the atoms, as in an electride, count as an atom's unless the density has a maximum there.", "The values leave out spin–orbit coupling."], "structure": {"cell": {"a": 4.19, "b": 7.95, "c": 19.044}, "sites": [["Ag", "4c", 0, 0.0645, 0.25], ["Ag", "8f", 0, 0.1536, 0.6261], ["Te", "8f", 0, 0.4781, 0.5706], ["S", "4c", 0, 0.7419, 0.25]], "relaxed_in": "r²SCAN+rVV10", "starting_structure": "a calculated one, made by putting other elements into a structure from the Materials Project or the Crystallography Open Database and relaxing it with the learned potential PET-OMat"}, "values": {"mean_charges_e": {"Ag": 0.26, "Te": -0.04, "S": -0.71}, "charges_of_unlike_sites_e": {"Ag1": 0.38, "Ag2": 0.2}, "mean_basin_volumes_Å3": {"Ag": 22.0, "Te": 34.4, "S": 23.8}}, "ground_state": {"method": "r²SCAN+rVV10", "program": "our DFT code", "energy_above_hull_meV_per_atom": 53, "magnetic_order": "none"}, "run_times": {"this_property": ["Our DFT code, r²SCAN+rVV10 single point with Bader charges (12 atoms, 320 k-points): 20 s on 16 vCPUs (AMD EPYC)."]}}